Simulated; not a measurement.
{"formula": "Sc4AuAl3", "space_group": "P4/mmm", "property": "relaxed structure and formation energy", "method": {"name": "r²SCAN", "program": "dft", "known_error": "On alloys and other crystals with few anions or none in our tests, it missed measured formation enthalpies by 0.05 eV per atom and volumes by 1.5% on average. Its competing phases and elements may have used one too. Put on one zero, their energies agreed within 0.13 meV per atom in nine of ten, but about one magnetic run in fifty ended in another state."}, "notes": ["A learned potential took the relaxation's first steps, and DFT finished it. No distortion of lower symmetry was looked for, except any that an order of spins or orbitals brings, so the crystal may be unstable against one.", "The values with spin–orbit coupling rest on a further run, with no atom moved. All the others leave it out.", "The hull is built from a list of measured and predicted phases of these elements, in the same method. Most of those were relaxed by a learned potential and then loosely by DFT, which in a few left the potential's cell as it was.", "In our tests the cohesive energies of 22 transition metals missed by 0.4 eV per atom on average, and a compound carries its elements' errors in proportion.", "The states at the Fermi level are averaged over about 0.1 eV.", "A label such as Sc1 counts that element's sites, in the structure's order.", "The formation energy is relative to hcp Sc (ferromagnetic in r²SCAN, unlike the real metal; the moments lower that metal by about 40 meV per Sc atom), fcc Au and fcc Al.", "Our list of phases has no other structure of this formula, so none was compared."], "structure": {"cell": {"a": 3.408, "c": 13.308}, "sites": [["Sc", "2g", 0, 0, 0.1232], ["Sc", "2g", 0, 0, 0.3757], ["Au", "1c", 0.5, 0.5, 0], ["Al", "1d", 0.5, 0.5, 0.5], ["Al", "2h", 0.5, 0.5, 0.2519]], "relaxed_in": "r²SCAN", "before_relaxation": {"source": "a calculated one from the Alexandria database", "space_group": "P4/mmm", "cell": {"a": 3.403, "c": 13.45}, "sites": [["Sc", "2g", 0, 0, 0.1243], ["Sc", "2g", 0, 0, 0.3763], ["Au", "1c", 0.5, 0.5, 0], ["Al", "1d", 0.5, 0.5, 0.5], ["Al", "2h", 0.5, 0.5, 0.2523]]}}, "values": {"formation_energy_eV_per_atom": -0.557, "energy_above_hull_meV_per_atom": 30, "cohesive_energy_eV_per_atom": 4.35, "band_gap_eV": 0.0, "states_at_fermi_level_per_eV_per_atom": 0.56, "unenhanced_sommerfeld_coefficient_mJ_per_K2_per_mol_of_atoms": 1.32, "density_g_per_cm3": 4.92, "volume_Å3_per_atom": 19.32, "magnetic_order": "none", "formation_energy_with_spin_orbit_eV_per_atom": -0.566, "band_gap_with_spin_orbit_eV": 0.0, "states_at_fermi_level_with_spin_orbit_per_eV_per_atom": 0.54, "dimensions_of_bonding": 3, "is_polar": false, "nearest_neighbours_Å": {"Sc–Au": 2.91, "Sc–Al": 2.92}, "neighbours": {"Sc1": "4 Au at 2.91 Å, 4 Al at 2.96 Å and 6 Sc (1 at 3.28, 1 at 3.36 and 4 at 3.41 Å)", "Sc2": "8 Al at 2.92 Å and 6 Sc (1 at 3.31, 1 at 3.36 and 4 at 3.41 Å)", "Au": "8 Sc at 2.91 Å, 2 Al at 3.35 Å and 4 Au at 3.41 Å", "Al1": "8 Sc at 2.92 Å and 2 Al at 3.30 Å", "Al2": "8 Sc (4 at 2.92 and 4 at 2.96 Å), 1 Al at 3.30 Å and 1 Au at 3.35 Å"}, "lowest_mixture_of_other_formulas": [{"formula": "ScAl", "space_group": "Pbam", "share_of_atoms": 0.625, "formation_energy_eV_per_atom": -0.479, "structure_is_from": "OQMD"}, {"formula": "Sc2Au", "space_group": "Pnma", "share_of_atoms": 0.188, "formation_energy_eV_per_atom": -0.715, "structure_is_from": "the Materials Project"}, {"formula": "ScAuAl", "space_group": "P-62c", "share_of_atoms": 0.188, "formation_energy_eV_per_atom": -0.824, "structure_is_from": "the Materials Project"}], "energy_above_that_mixture_meV_per_atom": 30}, "notes_on_the_results": {"notes": ["The relaxed crystal is itself among the listed phases, one from Alexandria.", "No lower state came from starting with parallel or opposed spins."]}, "run_times": {"relaxation_and_ground_state": ["The learned potential PET-MAD, first guess at the structure, which DFT may not use (8 atoms): 13 s on 4 vCPUs (AMD EPYC).", "r²SCAN single point, 11 runs: from 8 s (8 atoms, 256 k-points, light settings) to 25 s (16 atoms, 100 k-points, spin-polarised, light settings) on 4 vCPUs (AMD EPYC), summing to 2.7 min.", "r²SCAN single point (16 atoms, 128 k-points, spin-polarised, light settings): 12 s on 16 vCPUs (AMD EPYC).", "r²SCAN relaxation (8 atoms, 256 k-points, 5 steps): 16 s on 4 vCPUs (AMD EPYC).", "r²SCAN single point with band energies (8 atoms, 256 k-points, bands at 162 k-points): 13 s on 4 vCPUs (AMD EPYC).", "r²SCAN single point with density of states (8 atoms, 144 k-points, 1,152-point k-mesh for the density of states): 17 s on 4 vCPUs (AMD EPYC).", "r²SCAN+SOC single point with density of states (8 atoms, 144 k-points, 1,152-point k-mesh for the density of states): 21 s on 16 vCPUs (AMD EPYC).", "Together these used 23 vCPU-minutes."]}}